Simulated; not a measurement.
{"material": "amorphous Tm₀.₈Al₀.₂O₁.₀₉N₀.₂₇ on GaN", "family": "amorphous insulators on GaN and silicon carbide", "design": {"channel": "GaN", "host": "Tm", "guest": "Al", "share": 0.2, "nitrogen": 0.2}, "what": "one periodic stack of amorphous Tm₀.₈Al₀.₂O₁.₀₉N₀.₂₇ and GaN(0001), with two interfaces", "formula": "Al9Ga120Tm37H18N134O57", "method": "Quenched from the melt with the learned potential PET-MAD, and partly relaxed in r²SCAN (our DFT code) with the channel's inner planes held. The barriers use this stack's line-up, HSE06 edges for the channel, and dielectric-dependent PBE0 edges for the vibrating glass. The channel is two mirrored halves, whose backs are capped with hydrogen and face each other across a gap.", "check_against_measurements": {"summary": "Barriers for holes were compared with 18 photoemission values from three groups, mostly of simple oxides on GaN. A change of insulator within one group's values was 0.63 eV off, against 1.03 eV for predicting no change, but among the metal oxides alone it was hardly better than predicting no change. Barriers for electrons failed the same check (1.6 eV off, no better than no change), and oxynitrides, the interface's own dipole and the other properties are unchecked.", "properties": {"barrier for holes": {"bar": "missed, with an error in a change of 0.63 eV, where 0.5 was allowed and predicting no change gives 1.03", "least_change_taken_as_resolved": "0.65 eV"}}, "failed": {"barrier for electrons": "an error in a change of 1.63 eV, against a bar of 0.50 and 1.60 for predicting no change"}}, "known_limit": "Against 12 measured cases on GaN and SiC, ten of this method's conduction edges were within about 0.8 eV, as often high as low. MgO's was about 3 eV too low, and that of an oxide of Al and Ti 1.5 eV too high. So a change in the barrier for electrons between insulators was no better than predicting none. Where our DFT code holds a lanthanide's 4f shell in the core, it uses pslibrary's PAW files with an added f projector. That projector was set by agreement with VASP, so a repeat in VASP isn't wholly independent.", "caveats": ["The learned potential treated Tm as Lu. DFT has Tm with its 4f shell in the core, so the edges leave out any 4f levels.", "By our own rule, a cell is partly crystallised if its cations' strongest Bragg peak is over half a perfect crystal's. Glassy ones have 0.15 to 0.4 of it, and some lie between.", "The hybrid's gaps of these glasses can miss those of real films by about 2 eV either way. Silica's is 9.9 eV against a measured 8.9 (Afanas'ev and Stesmans, 2000), and MgO's barriers on GaN are 2.3 eV for holes and 0.1 for electrons, against a measured 1.2 and 2.8 (Supardan and colleagues, 2019)."], "quench_ps": 13.8, "partly_crystallised": false, "strongest_bragg_peak_of_the_cations": 0.174, "barriers_ev": {"electrons": 1.614, "holes": -0.481}, "r2scan_gap_at_one_k_point_ev": 1.008, "largest_force_left_ev_angstrom": 0.124, "structure_from_learned_potential": {"lattice_angstrom": [[9.567, 5.524, 0.0], [-9.567, 5.524, 0.0], [0.0, 0.0, 45.78]], "sites_fractional": [["Ga", 0.9912, 0.5023, 0.6152], ["Ga", 0.1607, 0.836, 0.6161], ["Ga", 0.9955, 0.0008, 0.6192], ["Ga", 0.1588, 0.3302, 0.6054], ["Ga", 0.3294, 0.6682, 0.6041], ["Ga", 0.3348, 0.1708, 0.6164], ["Ga", 0.4927, 0.4983, 0.6143], ["Ga", 0.6651, 0.8337, 0.6116], ["Ga", 0.4948, 0.0021, 0.6088], ["Ga", 0.6639, 0.3343, 0.6108], ["Ga", 0.8236, 0.6653, 0.6121], ["Ga", 0.8278, 0.1648, 0.6141], ["N", 0.1615, 0.6687, 0.6002], ["N", 0.3243, 0.0012, 0.5994], ["N", 0.1657, 0.1662, 0.6003], ["N", 0.3268, 0.499, 0.5979], ["N", 0.497, 0.833, 0.5971], ["N", 0.4954, 0.3345, 0.5994], ["N", 0.656, 0.6639, 0.5983], ["N", 0.8328, 0.0018, 0.5998], ["N", 0.6655, 0.1663, 0.5974], ["N", 0.8302, 0.5022, 0.5978], ["N", 0.9949, 0.8351, 0.6005], ["N", 0.9941, 0.3354, 0.5993], ["Ga", 0.1631, 0.6673, 0.5558], ["Ga", 0.3306, 0.0001, 0.5566], ["Ga", 0.1664, 0.1633, 0.5565], ["Ga", 0.3345, 0.4993, 0.5543], ["Ga", 0.5022, 0.8351, 0.5544], ["Ga", 0.4989, 0.3328, 0.5566], ["Ga", 0.6657, 0.6661, 0.556], ["Ga", 0.8349, 0.001, 0.557], ["Ga", 0.6677, 0.1673, 0.5554], ["Ga", 0.8328, 0.5006, 0.5559], ["Ga", 0.9992, 0.8343, 0.5575], ["Ga", 0.9969, 0.3335, 0.5557], ["N", 0.0, 0.5, 0.5422], ["N", 0.1667, 0.8333, 0.5422], ["N", 0.0, 0.0, 0.5422], ["N", 0.1667, 0.3333, 0.5422], ["N", 0.3333, 0.6667, 0.5422], ["N", 0.3333, 0.1667, 0.5422], ["N", 0.5, 0.5, 0.5422], ["N", 0.6667, 0.8333, 0.5422], ["N", 0.5, 0.0, 0.5422], ["N", 0.6667, 0.3333, 0.5422], ["N", 0.8333, 0.6667, 0.5422], ["N", 0.8333, 0.1667, 0.5422], ["Ga", 0.0, 0.5, 0.4994], ["Ga", 0.1667, 0.8333, 0.4994], ["Ga", 0.0, 0.0, 0.4994], ["Ga", 0.1667, 0.3333, 0.4994], ["Ga", 0.3333, 0.6667, 0.4994], ["Ga", 0.3333, 0.1667, 0.4994], ["Ga", 0.5, 0.5, 0.4994], ["Ga", 0.6667, 0.8333, 0.4994], ["Ga", 0.5, 0.0, 0.4994], ["Ga", 0.6667, 0.3333, 0.4994], ["Ga", 0.8333, 0.6667, 0.4994], ["Ga", 0.8333, 0.1667, 0.4994], ["N", 0.1667, 0.6667, 0.4854], ["N", 0.3333, 1.0, 0.4854], ["N", 0.1667, 0.1667, 0.4854], ["N", 0.3333, 0.5, 0.4854], ["N", 0.5, 0.8333, 0.4854], ["N", 0.5, 0.3333, 0.4854], ["N", 0.6667, 0.6667, 0.4854], ["N", 0.8333, 1.0, 0.4854], ["N", 0.6667, 0.1667, 0.4854], ["N", 0.8333, 0.5, 0.4854], ["N", 0.0, 0.8333, 0.4854], ["N", 1.0, 0.3333, 0.4854], ["Ga", 0.1667, 0.6667, 0.4427], ["Ga", 0.3333, 1.0, 0.4427], ["Ga", 0.1667, 0.1667, 0.4427], ["Ga", 0.3333, 0.5, 0.4427], ["Ga", 0.5, 0.8333, 0.4427], ["Ga", 0.5, 0.3333, 0.4427], ["Ga", 0.6667, 0.6667, 0.4427], ["Ga", 0.8333, 1.0, 0.4427], ["Ga", 0.6667, 0.1667, 0.4427], ["Ga", 0.8333, 0.5, 0.4427], ["Ga", 0.0, 0.8333, 0.4427], ["Ga", 1.0, 0.3333, 0.4427], ["N", 0.0, 0.5, 0.4287], ["N", 0.1667, 0.8333, 0.4287], ["N", 0.0, 0.0, 0.4287], ["N", 0.1667, 0.3333, 0.4287], ["N", 0.3333, 0.6667, 0.4287], ["N", 0.3333, 0.1667, 0.4287], ["N", 0.5, 0.5, 0.4287], ["N", 0.6667, 0.8333, 0.4287], ["N", 0.5, 0.0, 0.4287], ["N", 0.6667, 0.3333, 0.4287], ["N", 0.8333, 0.6667, 0.4287], ["N", 0.8333, 0.1667, 0.4287], ["Ga", 0.0, 0.5, 0.3859], ["Ga", 0.1667, 0.8333, 0.3859], ["Ga", 0.0, 0.0, 0.3859], ["Ga", 0.1667, 0.3333, 0.3859], ["Ga", 0.3333, 0.6667, 0.3859], ["Ga", 0.3333, 0.1667, 0.3859], ["Ga", 0.5, 0.5, 0.3859], ["Ga", 0.6667, 0.8333, 0.3859], ["Ga", 0.5, 0.0, 0.3859], ["Ga", 0.6667, 0.3333, 0.3859], ["Ga", 0.8333, 0.6667, 0.3859], ["Ga", 0.8333, 0.1667, 0.3859], ["N", 0.1667, 0.6667, 0.372], ["N", 0.3333, 1.0, 0.372], ["N", 0.1667, 0.1667, 0.372], ["N", 0.3333, 0.5, 0.372], ["N", 0.5, 0.8333, 0.372], ["N", 0.5, 0.3333, 0.372], ["N", 0.6667, 0.6667, 0.372], ["N", 0.8333, 1.0, 0.372], ["N", 0.6667, 0.1667, 0.372], ["N", 0.8333, 0.5, 0.372], ["N", 0.0, 0.8333, 0.372], ["N", 1.0, 0.3333, 0.372], ["H", 0.3333, 1.0, 0.3497], ["H", 0.1667, 0.1667, 0.3497], ["H", 0.3333, 0.5, 0.3497], ["H", 0.5, 0.8333, 0.3497], ["H", 0.6667, 0.6667, 0.3497], ["H", 0.6667, 0.1667, 0.3497], ["H", 0.8333, 0.5, 0.3497], ["H", 0.0, 0.8333, 0.3497], ["H", 1.0, 0.3333, 0.3497], ["Ga", 0.0048, 0.4985, 0.0004], ["Ga", 0.1705, 0.8337, 0.0083], ["Ga", 0.0031, 0.0, 0.9962], ["Ga", 0.1766, 0.3347, 0.001], ["Ga", 0.3411, 0.6705, 0.9983], ["Ga", 0.3389, 0.1655, 0.0025], ["Ga", 0.5041, 0.4993, 0.9984], ["Ga", 0.6692, 0.8294, 0.0008], ["Ga", 0.507, 0.0026, 0.9987], ["Ga", 0.6751, 0.3381, 0.0004], ["Ga", 0.8402, 0.6659, 0.997], ["Ga", 0.8366, 0.1661, 0.0026], ["N", 0.1728, 0.6665, 0.0135], ["N", 0.34, 0.9983, 0.0151], ["N", 0.1684, 0.1636, 0.0135], ["N", 0.3398, 0.5042, 0.0135], ["N", 0.5046, 0.8356, 0.0134], ["N", 0.5054, 0.3353, 0.014], ["N", 0.6722, 0.6643, 0.0131], ["N", 0.8374, 0.9969, 0.0139], ["N", 0.6698, 0.1682, 0.0142], ["N", 0.841, 0.503, 0.0143], ["N", 0.0034, 0.8359, 0.0134], ["N", 0.0073, 0.333, 0.0143], ["Ga", 0.1676, 0.6645, 0.0575], ["Ga", 0.3362, 0.0014, 0.0581], ["Ga", 0.1657, 0.1656, 0.0565], ["Ga", 0.3348, 0.5009, 0.0565], ["Ga", 0.5007, 0.8338, 0.0564], ["Ga", 0.5015, 0.3349, 0.0567], ["Ga", 0.6673, 0.6658, 0.0561], ["Ga", 0.8341, 0.9991, 0.0566], ["Ga", 0.6667, 0.167, 0.0569], ["Ga", 0.8341, 0.5008, 0.0566], ["Ga", 0.9977, 0.8337, 0.057], ["Ga", 0.0011, 0.3333, 0.0571], ["N", 0.0, 0.5, 0.0707], ["N", 0.1667, 0.8333, 0.0707], ["N", 0.0, 0.0, 0.0707], ["N", 0.1667, 0.3333, 0.0707], ["N", 0.3333, 0.6667, 0.0707], ["N", 0.3333, 0.1667, 0.0707], ["N", 0.5, 0.5, 0.0707], ["N", 0.6667, 0.8333, 0.0707], ["N", 0.5, 0.0, 0.0707], ["N", 0.6667, 0.3333, 0.0707], ["N", 0.8333, 0.6667, 0.0707], ["N", 0.8333, 0.1667, 0.0707], ["Ga", 0.0, 0.5, 0.1135], ["Ga", 0.1667, 0.8333, 0.1135], ["Ga", 0.0, 0.0, 0.1135], ["Ga", 0.1667, 0.3333, 0.1135], ["Ga", 0.3333, 0.6667, 0.1135], ["Ga", 0.3333, 0.1667, 0.1135], ["Ga", 0.5, 0.5, 0.1135], ["Ga", 0.6667, 0.8333, 0.1135], ["Ga", 0.5, 0.0, 0.1135], ["Ga", 0.6667, 0.3333, 0.1135], ["Ga", 0.8333, 0.6667, 0.1135], ["Ga", 0.8333, 0.1667, 0.1135], ["N", 0.1667, 0.6667, 0.1274], ["N", 0.3333, 1.0, 0.1274], ["N", 0.1667, 0.1667, 0.1274], ["N", 0.3333, 0.5, 0.1274], ["N", 0.5, 0.8333, 0.1274], ["N", 0.5, 0.3333, 0.1274], ["N", 0.6667, 0.6667, 0.1274], ["N", 0.8333, 1.0, 0.1274], ["N", 0.6667, 0.1667, 0.1274], ["N", 0.8333, 0.5, 0.1274], ["N", 0.0, 0.8333, 0.1274], ["N", 1.0, 0.3333, 0.1274], ["Ga", 0.1667, 0.6667, 0.1702], ["Ga", 0.3333, 1.0, 0.1702], ["Ga", 0.1667, 0.1667, 0.1702], ["Ga", 0.3333, 0.5, 0.1702], ["Ga", 0.5, 0.8333, 0.1702], ["Ga", 0.5, 0.3333, 0.1702], ["Ga", 0.6667, 0.6667, 0.1702], ["Ga", 0.8333, 1.0, 0.1702], ["Ga", 0.6667, 0.1667, 0.1702], ["Ga", 0.8333, 0.5, 0.1702], ["Ga", 0.0, 0.8333, 0.1702], ["Ga", 1.0, 0.3333, 0.1702], ["N", 0.0, 0.5, 0.1842], ["N", 0.1667, 0.8333, 0.1842], ["N", 0.0, 0.0, 0.1842], ["N", 0.1667, 0.3333, 0.1842], ["N", 0.3333, 0.6667, 0.1842], ["N", 0.3333, 0.1667, 0.1842], ["N", 0.5, 0.5, 0.1842], ["N", 0.6667, 0.8333, 0.1842], ["N", 0.5, 0.0, 0.1842], ["N", 0.6667, 0.3333, 0.1842], ["N", 0.8333, 0.6667, 0.1842], ["N", 0.8333, 0.1667, 0.1842], ["Ga", 0.0, 0.5, 0.2269], ["Ga", 0.1667, 0.8333, 0.2269], ["Ga", 0.0, 0.0, 0.2269], ["Ga", 0.1667, 0.3333, 0.2269], ["Ga", 0.3333, 0.6667, 0.2269], ["Ga", 0.3333, 0.1667, 0.2269], ["Ga", 0.5, 0.5, 0.2269], ["Ga", 0.6667, 0.8333, 0.2269], ["Ga", 0.5, 0.0, 0.2269], ["Ga", 0.6667, 0.3333, 0.2269], ["Ga", 0.8333, 0.6667, 0.2269], ["Ga", 0.8333, 0.1667, 0.2269], ["N", 0.1667, 0.6667, 0.2409], ["N", 0.3333, 1.0, 0.2409], ["N", 0.1667, 0.1667, 0.2409], ["N", 0.3333, 0.5, 0.2409], ["N", 0.5, 0.8333, 0.2409], ["N", 0.5, 0.3333, 0.2409], ["N", 0.6667, 0.6667, 0.2409], ["N", 0.8333, 1.0, 0.2409], ["N", 0.6667, 0.1667, 0.2409], ["N", 0.8333, 0.5, 0.2409], ["N", 0.0, 0.8333, 0.2409], ["N", 1.0, 0.3333, 0.2409], ["H", 0.3333, 1.0, 0.2632], ["H", 0.1667, 0.1667, 0.2632], ["H", 0.3333, 0.5, 0.2632], ["H", 0.5, 0.8333, 0.2632], ["H", 0.6667, 0.6667, 0.2632], ["H", 0.6667, 0.1667, 0.2632], ["H", 0.8333, 0.5, 0.2632], ["H", 0.0, 0.8333, 0.2632], ["H", 1.0, 0.3333, 0.2632], ["O", 0.8238, 0.7645, 0.8339], ["O", 0.7204, 0.5108, 0.903], ["Tm", 0.8182, 0.4553, 0.734], ["O", 0.8721, 0.3173, 0.9062], ["Tm", 0.3446, 0.5242, 0.9318], ["O", 0.4841, 0.9822, 0.648], ["O", 0.1756, 0.507, 0.9042], ["Al", 0.5433, 0.0687, 0.7938], ["O", 0.7842, 0.6483, 0.6514], ["O", 0.7791, 0.6105, 0.7133], ["Tm", 0.0152, 0.3158, 0.9391], ["N", 0.5731, 0.9754, 0.7626], ["O", 0.0176, 0.664, 0.9028], ["O", 0.4788, 0.4796, 0.7137], ["Tm", 0.6828, 0.5644, 0.8083], ["O", 0.1014, 0.5875, 0.787], ["O", 0.6545, 0.8871, 0.8306], ["Tm", 0.3084, 0.3493, 0.6882], ["N", 0.8523, 0.1389, 0.8611], ["Al", 0.3772, 0.225, 0.804], ["Tm", 0.8574, 0.406, 0.8063], ["O", 0.9027, 0.0498, 0.7323], ["O", 0.5251, 0.6879, 0.9072], ["Tm", 0.5061, 0.8583, 0.93], ["Tm", 0.1836, 0.6747, 0.8788], ["O", 0.8969, 0.0583, 0.795], ["Tm", 0.1029, 0.1711, 0.7534], ["O", 0.5854, 0.1428, 0.8922], ["O", 0.8324, 0.1833, 0.6547], ["Tm", 0.9472, 0.6854, 0.6799], ["O", 0.1143, 0.781, 0.8455], ["O", 0.7458, 0.0054, 0.9128], ["O", 0.4073, 0.9139, 0.8117], ["N", 0.4461, 0.4117, 0.7986], ["Tm", 0.8149, 0.7939, 0.7401], ["O", 0.687, 0.3472, 0.96], ["O", 0.1632, 0.994, 0.9005], ["Tm", 0.6249, 0.6269, 0.6816], ["O", 0.0667, 0.0494, 0.8485], ["N", 0.2371, 0.1765, 0.72], ["Tm", 0.539, 0.1437, 0.6799], ["O", 0.2049, 0.1039, 0.7863], ["O", 0.3883, 0.1795, 0.8412], ["N", 0.7683, 0.4715, 0.8393], ["Tm", 0.3591, 0.0293, 0.8782], ["O", 0.2315, 0.3718, 0.8445], ["Al", 0.7816, 0.069, 0.8254], ["O", 0.64, 0.6954, 0.7727], ["O", 0.9961, 0.8021, 0.7733], ["Tm", 0.3299, 0.0813, 0.7469], ["O", 0.7428, 0.2958, 0.7019], ["Tm", 0.0372, 0.344, 0.8732], ["Tm", 0.1682, 0.5944, 0.6813], ["Tm", 0.7925, 0.1234, 0.7611], ["O", 0.0153, 0.4836, 0.9607], ["O", 0.8364, 0.7979, 0.8966], ["O", 0.1766, 0.4324, 0.7026], ["Tm", 0.0073, 0.8298, 0.9276], ["O", 0.8449, 0.1539, 0.9623], ["O", 0.345, 0.1442, 0.9632], ["Al", 0.4097, 0.4851, 0.8316], ["O", 0.6768, 0.8371, 0.9592], ["N", 0.7262, 0.1759, 0.8054], ["O", 0.3487, 0.1781, 0.6573], ["Tm", 0.8925, 0.6593, 0.8642], ["N", 0.556, 0.539, 0.8544], ["O", 0.6473, 0.8352, 0.6517], ["N", 0.0046, 0.0189, 0.6596], ["O", 0.2006, 0.3401, 0.9596], ["Tm", 0.5203, 0.1952, 0.9369], ["O", 0.0281, 0.8578, 0.7147], ["Tm", 0.1749, 0.014, 0.6828], ["Tm", 0.647, 0.7506, 0.8653], ["Tm", 0.862, 0.4927, 0.9333], ["O", 0.3679, 0.6645, 0.754], ["O", 0.5114, 0.0133, 0.958], ["O", 0.1436, 0.82, 0.6568], ["Tm", 0.5926, 0.3712, 0.8704], ["O", 0.6116, 0.9959, 0.6964], ["Al", 0.5277, 0.8746, 0.6681], ["O", 0.7077, 0.8116, 0.7056], ["Al", 0.8255, 0.3346, 0.6669], ["O", 0.3765, 0.6223, 0.8199], ["Al", 0.8228, 0.9963, 0.9479], ["N", 0.4011, 0.2411, 0.9023], ["O", 0.6701, 0.314, 0.6499], ["Tm", 0.8318, 0.014, 0.685], ["N", 0.8587, 0.6685, 0.9564], ["Tm", 0.9386, 0.0234, 0.8844], ["O", 0.3836, 0.7369, 0.6842], ["O", 0.2492, 0.8616, 0.7552], ["Al", 0.7482, 0.1484, 0.8916], ["Tm", 0.1915, 0.7949, 0.8022], ["O", 0.5007, 0.5051, 0.9577], ["O", 0.474, 0.1733, 0.7815], ["Tm", 0.6749, 0.6419, 0.9324], ["Tm", 0.1323, 0.5055, 0.7449], ["O", 0.3732, 0.0128, 0.7079], ["Tm", 0.1768, 0.4704, 0.8094], ["N", 0.0949, 0.2207, 0.902], ["N", 0.976, 0.5022, 0.6561], ["Tm", 0.5214, 0.7985, 0.7929], ["O", 0.3592, 0.6863, 0.9576], ["N", 0.9921, 0.0004, 0.9532], ["O", 0.1963, 0.3785, 0.7688], ["N", 0.0489, 0.618, 0.7185], ["Tm", 0.988, 0.9391, 0.8105], ["Tm", 0.4337, 0.861, 0.7277], ["Tm", 0.2072, 0.1638, 0.9349], ["O", 0.4474, 0.49, 0.653], ["O", 0.7652, 0.4833, 0.7764], ["O", 0.3638, 0.8514, 0.8953], ["Tm", 0.4385, 0.514, 0.7568], ["Al", 0.0777, 0.7731, 0.741], ["O", 0.0563, 0.4939, 0.8426], ["Tm", 0.2431, 0.2159, 0.8691], ["O", 0.9172, 0.3469, 0.7563]]}, "structure_after_r2scan": {"lattice_angstrom": [[9.567, 5.524, 0.0], [-9.567, 5.524, 0.0], [0.0, 0.0, 45.78]], "sites_fractional": [["Ga", 0.9904, 0.504, 0.6152], ["Ga", 0.1611, 0.8373, 0.6165], ["Ga", 0.9944, 0.0007, 0.6196], ["Ga", 0.1587, 0.3307, 0.6058], ["Ga", 0.3304, 0.669, 0.6046], ["Ga", 0.3346, 0.1721, 0.6163], ["Ga", 0.4929, 0.4995, 0.6142], ["Ga", 0.6654, 0.8353, 0.6118], ["Ga", 0.4947, 0.0034, 0.6087], ["Ga", 0.6636, 0.3357, 0.6105], ["Ga", 0.8217, 0.6653, 0.6124], ["Ga", 0.8278, 0.1666, 0.6143], ["N", 0.1624, 0.67, 0.6001], ["N", 0.3243, 0.0021, 0.5992], ["N", 0.165, 0.1664, 0.6002], ["N", 0.3266, 0.4996, 0.5976], ["N", 0.4974, 0.8344, 0.5971], ["N", 0.4952, 0.3359, 0.599], ["N", 0.6557, 0.6656, 0.5981], ["N", 0.8325, 0.0034, 0.5997], ["N", 0.6653, 0.1675, 0.5972], ["N", 0.8294, 0.5036, 0.5975], ["N", 0.9943, 0.8343, 0.6006], ["N", 0.9943, 0.3366, 0.5992], ["Ga", 0.1631, 0.6675, 0.5562], ["Ga", 0.3304, 0.0002, 0.5567], ["Ga", 0.1663, 0.1633, 0.5568], ["Ga", 0.3343, 0.4994, 0.5545], ["Ga", 0.5022, 0.8351, 0.5546], ["Ga", 0.4989, 0.333, 0.5567], ["Ga", 0.6657, 0.6663, 0.5561], ["Ga", 0.8349, 0.0012, 0.5572], ["Ga", 0.6677, 0.1673, 0.5556], ["Ga", 0.8327, 0.5009, 0.5559], ["Ga", 0.9991, 0.834, 0.5579], ["Ga", 0.997, 0.3336, 0.556], ["N", 0.0, 0.5, 0.5422], ["N", 0.1667, 0.8333, 0.5422], ["N", 0.0, 0.0, 0.5422], ["N", 0.1667, 0.3333, 0.5422], ["N", 0.3333, 0.6667, 0.5422], ["N", 0.3333, 0.1667, 0.5422], ["N", 0.5, 0.5, 0.5422], ["N", 0.6667, 0.8333, 0.5422], ["N", 0.5, 0.0, 0.5422], ["N", 0.6667, 0.3333, 0.5422], ["N", 0.8333, 0.6667, 0.5422], ["N", 0.8333, 0.1667, 0.5422], ["Ga", 0.0, 0.5, 0.4994], ["Ga", 0.1667, 0.8333, 0.4994], ["Ga", 0.0, 0.0, 0.4994], ["Ga", 0.1667, 0.3333, 0.4994], ["Ga", 0.3333, 0.6667, 0.4994], ["Ga", 0.3333, 0.1667, 0.4994], ["Ga", 0.5, 0.5, 0.4994], ["Ga", 0.6667, 0.8333, 0.4994], ["Ga", 0.5, 0.0, 0.4994], ["Ga", 0.6667, 0.3333, 0.4994], ["Ga", 0.8333, 0.6667, 0.4994], ["Ga", 0.8333, 0.1667, 0.4994], ["N", 0.1667, 0.6667, 0.4854], ["N", 0.3333, 1.0, 0.4854], ["N", 0.1667, 0.1667, 0.4854], ["N", 0.3333, 0.5, 0.4854], ["N", 0.5, 0.8333, 0.4854], ["N", 0.5, 0.3333, 0.4854], ["N", 0.6667, 0.6667, 0.4854], ["N", 0.8333, 1.0, 0.4854], ["N", 0.6667, 0.1667, 0.4854], ["N", 0.8333, 0.5, 0.4854], ["N", 0.0, 0.8333, 0.4854], ["N", 1.0, 0.3333, 0.4854], ["Ga", 0.1667, 0.6667, 0.4427], ["Ga", 0.3333, 1.0, 0.4427], ["Ga", 0.1667, 0.1667, 0.4427], ["Ga", 0.3333, 0.5, 0.4427], ["Ga", 0.5, 0.8333, 0.4427], ["Ga", 0.5, 0.3333, 0.4427], ["Ga", 0.6667, 0.6667, 0.4427], ["Ga", 0.8333, 1.0, 0.4427], ["Ga", 0.6667, 0.1667, 0.4427], ["Ga", 0.8333, 0.5, 0.4427], ["Ga", 0.0, 0.8333, 0.4427], ["Ga", 1.0, 0.3333, 0.4427], ["N", 0.0, 0.5, 0.4287], ["N", 0.1667, 0.8333, 0.4287], ["N", 0.0, 0.0, 0.4287], ["N", 0.1667, 0.3333, 0.4287], ["N", 0.3333, 0.6667, 0.4287], ["N", 0.3333, 0.1667, 0.4287], ["N", 0.5, 0.5, 0.4287], ["N", 0.6667, 0.8333, 0.4287], ["N", 0.5, 0.0, 0.4287], ["N", 0.6667, 0.3333, 0.4287], ["N", 0.8333, 0.6667, 0.4287], ["N", 0.8333, 0.1667, 0.4287], ["Ga", 0.0, 0.5, 0.3859], ["Ga", 0.1667, 0.8333, 0.3859], ["Ga", 0.0, 0.0, 0.3859], ["Ga", 0.1667, 0.3333, 0.3859], ["Ga", 0.3333, 0.6667, 0.3859], ["Ga", 0.3333, 0.1667, 0.3859], ["Ga", 0.5, 0.5, 0.3859], ["Ga", 0.6667, 0.8333, 0.3859], ["Ga", 0.5, 0.0, 0.3859], ["Ga", 0.6667, 0.3333, 0.3859], ["Ga", 0.8333, 0.6667, 0.3859], ["Ga", 0.8333, 0.1667, 0.3859], ["N", 0.1667, 0.6667, 0.372], ["N", 0.3333, 1.0, 0.372], ["N", 0.1667, 0.1667, 0.372], ["N", 0.3333, 0.5, 0.372], ["N", 0.5, 0.8333, 0.372], ["N", 0.5, 0.3333, 0.372], ["N", 0.6667, 0.6667, 0.372], ["N", 0.8333, 1.0, 0.372], ["N", 0.6667, 0.1667, 0.372], ["N", 0.8333, 0.5, 0.372], ["N", 0.0, 0.8333, 0.372], ["N", 1.0, 0.3333, 0.372], ["H", 0.3333, 1.0, 0.3497], ["H", 0.1667, 0.1667, 0.3497], ["H", 0.3333, 0.5, 0.3497], ["H", 0.5, 0.8333, 0.3497], ["H", 0.6667, 0.6667, 0.3497], ["H", 0.6667, 0.1667, 0.3497], ["H", 0.8333, 0.5, 0.3497], ["H", 0.0, 0.8333, 0.3497], ["H", 1.0, 0.3333, 0.3497], ["Ga", 0.0036, 0.4971, 0.0002], ["Ga", 0.1702, 0.8335, 0.008], ["Ga", 0.003, 0.0004, 0.9963], ["Ga", 0.1763, 0.3346, 0.0007], ["Ga", 0.3413, 0.6712, 0.998], ["Ga", 0.3395, 0.1657, 0.0022], ["Ga", 0.5028, 0.4991, 0.9984], ["Ga", 0.6685, 0.8289, 0.0009], ["Ga", 0.5065, 0.0021, 0.9991], ["Ga", 0.6749, 0.3375, 0.0005], ["Ga", 0.8391, 0.6644, 0.9971], ["Ga", 0.8356, 0.1648, 0.0026], ["N", 0.1722, 0.6661, 0.0135], ["N", 0.3396, 0.998, 0.0154], ["N", 0.1696, 0.1641, 0.0137], ["N", 0.339, 0.5046, 0.0137], ["N", 0.5044, 0.8352, 0.0138], ["N", 0.5054, 0.3355, 0.0141], ["N", 0.671, 0.6636, 0.0134], ["N", 0.8369, 0.9962, 0.0144], ["N", 0.6698, 0.1679, 0.0146], ["N", 0.841, 0.5021, 0.0146], ["N", 0.0033, 0.8356, 0.0136], ["N", 0.0067, 0.3317, 0.0145], ["Ga", 0.1675, 0.6644, 0.0571], ["Ga", 0.336, 0.0013, 0.0579], ["Ga", 0.1657, 0.1656, 0.0563], ["Ga", 0.3347, 0.5009, 0.0562], ["Ga", 0.5006, 0.8337, 0.0563], ["Ga", 0.5015, 0.335, 0.0565], ["Ga", 0.6671, 0.6657, 0.0559], ["Ga", 0.834, 0.999, 0.0565], ["Ga", 0.6668, 0.167, 0.0568], ["Ga", 0.8341, 0.5007, 0.0565], ["Ga", 0.9976, 0.8338, 0.0567], ["Ga", 0.0011, 0.333, 0.0568], ["N", 0.0, 0.5, 0.0707], ["N", 0.1667, 0.8333, 0.0707], ["N", 0.0, 0.0, 0.0707], ["N", 0.1667, 0.3333, 0.0707], ["N", 0.3333, 0.6667, 0.0707], ["N", 0.3333, 0.1667, 0.0707], ["N", 0.5, 0.5, 0.0707], ["N", 0.6667, 0.8333, 0.0707], ["N", 0.5, 0.0, 0.0707], ["N", 0.6667, 0.3333, 0.0707], ["N", 0.8333, 0.6667, 0.0707], ["N", 0.8333, 0.1667, 0.0707], ["Ga", 0.0, 0.5, 0.1135], ["Ga", 0.1667, 0.8333, 0.1135], ["Ga", 0.0, 0.0, 0.1135], ["Ga", 0.1667, 0.3333, 0.1135], ["Ga", 0.3333, 0.6667, 0.1135], ["Ga", 0.3333, 0.1667, 0.1135], ["Ga", 0.5, 0.5, 0.1135], ["Ga", 0.6667, 0.8333, 0.1135], ["Ga", 0.5, 0.0, 0.1135], ["Ga", 0.6667, 0.3333, 0.1135], ["Ga", 0.8333, 0.6667, 0.1135], ["Ga", 0.8333, 0.1667, 0.1135], ["N", 0.1667, 0.6667, 0.1274], ["N", 0.3333, 1.0, 0.1274], ["N", 0.1667, 0.1667, 0.1274], ["N", 0.3333, 0.5, 0.1274], ["N", 0.5, 0.8333, 0.1274], ["N", 0.5, 0.3333, 0.1274], ["N", 0.6667, 0.6667, 0.1274], ["N", 0.8333, 1.0, 0.1274], ["N", 0.6667, 0.1667, 0.1274], ["N", 0.8333, 0.5, 0.1274], ["N", 0.0, 0.8333, 0.1274], ["N", 1.0, 0.3333, 0.1274], ["Ga", 0.1667, 0.6667, 0.1702], ["Ga", 0.3333, 1.0, 0.1702], ["Ga", 0.1667, 0.1667, 0.1702], ["Ga", 0.3333, 0.5, 0.1702], ["Ga", 0.5, 0.8333, 0.1702], ["Ga", 0.5, 0.3333, 0.1702], ["Ga", 0.6667, 0.6667, 0.1702], ["Ga", 0.8333, 1.0, 0.1702], ["Ga", 0.6667, 0.1667, 0.1702], ["Ga", 0.8333, 0.5, 0.1702], ["Ga", 0.0, 0.8333, 0.1702], ["Ga", 1.0, 0.3333, 0.1702], ["N", 0.0, 0.5, 0.1842], ["N", 0.1667, 0.8333, 0.1842], ["N", 0.0, 0.0, 0.1842], ["N", 0.1667, 0.3333, 0.1842], ["N", 0.3333, 0.6667, 0.1842], ["N", 0.3333, 0.1667, 0.1842], ["N", 0.5, 0.5, 0.1842], ["N", 0.6667, 0.8333, 0.1842], ["N", 0.5, 0.0, 0.1842], ["N", 0.6667, 0.3333, 0.1842], ["N", 0.8333, 0.6667, 0.1842], ["N", 0.8333, 0.1667, 0.1842], ["Ga", 0.0, 0.5, 0.2269], ["Ga", 0.1667, 0.8333, 0.2269], ["Ga", 0.0, 0.0, 0.2269], ["Ga", 0.1667, 0.3333, 0.2269], ["Ga", 0.3333, 0.6667, 0.2269], ["Ga", 0.3333, 0.1667, 0.2269], ["Ga", 0.5, 0.5, 0.2269], ["Ga", 0.6667, 0.8333, 0.2269], ["Ga", 0.5, 0.0, 0.2269], ["Ga", 0.6667, 0.3333, 0.2269], ["Ga", 0.8333, 0.6667, 0.2269], ["Ga", 0.8333, 0.1667, 0.2269], ["N", 0.1667, 0.6667, 0.2409], ["N", 0.3333, 1.0, 0.2409], ["N", 0.1667, 0.1667, 0.2409], ["N", 0.3333, 0.5, 0.2409], ["N", 0.5, 0.8333, 0.2409], ["N", 0.5, 0.3333, 0.2409], ["N", 0.6667, 0.6667, 0.2409], ["N", 0.8333, 1.0, 0.2409], ["N", 0.6667, 0.1667, 0.2409], ["N", 0.8333, 0.5, 0.2409], ["N", 0.0, 0.8333, 0.2409], ["N", 1.0, 0.3333, 0.2409], ["H", 0.3333, 1.0, 0.2632], ["H", 0.1667, 0.1667, 0.2632], ["H", 0.3333, 0.5, 0.2632], ["H", 0.5, 0.8333, 0.2632], ["H", 0.6667, 0.6667, 0.2632], ["H", 0.6667, 0.1667, 0.2632], ["H", 0.8333, 0.5, 0.2632], ["H", 0.0, 0.8333, 0.2632], ["H", 1.0, 0.3333, 0.2632], ["O", 0.8233, 0.7774, 0.8354], ["O", 0.711, 0.5015, 0.9042], ["Tm", 0.8142, 0.4638, 0.7337], ["O", 0.8644, 0.3085, 0.9064], ["Tm", 0.3398, 0.5264, 0.9313], ["O", 0.4838, 0.9847, 0.6477], ["O", 0.1659, 0.5037, 0.9046], ["Al", 0.5433, 0.0793, 0.7946], ["O", 0.7774, 0.6496, 0.6511], ["O", 0.7753, 0.622, 0.7129], ["Tm", 0.0129, 0.3092, 0.9388], ["N", 0.5674, 0.9853, 0.7627], ["O", 0.0134, 0.6606, 0.9028], ["O", 0.4743, 0.4912, 0.7133], ["Tm", 0.6811, 0.5762, 0.8074], ["O", 0.1002, 0.596, 0.7869], ["O", 0.6471, 0.8912, 0.8304], ["Tm", 0.305, 0.3588, 0.6882], ["N", 0.8497, 0.1304, 0.8615], ["Al", 0.379, 0.2339, 0.804], ["Tm", 0.8572, 0.4165, 0.8063], ["O", 0.9009, 0.055, 0.7325], ["O", 0.5223, 0.6901, 0.908], ["Tm", 0.5058, 0.8639, 0.9287], ["Tm", 0.1788, 0.6713, 0.878], ["O", 0.893, 0.0632, 0.7951], ["Tm", 0.1029, 0.1761, 0.7536], ["O", 0.5771, 0.1156, 0.8947], ["O", 0.8332, 0.1886, 0.6547], ["Tm", 0.9434, 0.6975, 0.6798], ["O", 0.1148, 0.7855, 0.8459], ["O", 0.7478, 0.9993, 0.9134], ["O", 0.4058, 0.9257, 0.8124], ["N", 0.4427, 0.4201, 0.7991], ["Tm", 0.8119, 0.8039, 0.7406], ["O", 0.6898, 0.3453, 0.9607], ["O", 0.1573, 0.9912, 0.9004], ["Tm", 0.6204, 0.6377, 0.6816], ["O", 0.0754, 0.0577, 0.8479], ["N", 0.2393, 0.1851, 0.72], ["Tm", 0.5378, 0.1484, 0.6794], ["O", 0.2066, 0.1091, 0.7864], ["O", 0.3929, 0.1866, 0.8408], ["N", 0.7671, 0.4841, 0.8388], ["Tm", 0.3542, 0.0264, 0.8775], ["O", 0.2289, 0.3814, 0.8448], ["Al", 0.7773, 0.0714, 0.8255], ["O", 0.6357, 0.7043, 0.7728], ["O", 0.9919, 0.8098, 0.7734], ["Tm", 0.3354, 0.0903, 0.7471], ["O", 0.7411, 0.3025, 0.7014], ["Tm", 0.0302, 0.341, 0.8724], ["Tm", 0.1673, 0.6105, 0.6804], ["Tm", 0.7899, 0.1328, 0.761], ["O", 0.0129, 0.4785, 0.961], ["O", 0.8357, 0.794, 0.8981], ["O", 0.1742, 0.4443, 0.7013], ["Tm", 0.0092, 0.8274, 0.9282], ["O", 0.8427, 0.1481, 0.9628], ["O", 0.3486, 0.1432, 0.9634], ["Al", 0.4065, 0.4944, 0.8317], ["O", 0.6756, 0.8348, 0.9599], ["N", 0.7264, 0.1838, 0.8061], ["O", 0.3495, 0.1803, 0.6567], ["Tm", 0.8949, 0.6686, 0.8641], ["N", 0.5501, 0.5457, 0.8552], ["O", 0.6482, 0.839, 0.6517], ["N", 0.9997, 0.0143, 0.6597], ["O", 0.2001, 0.3392, 0.96], ["Tm", 0.5249, 0.1944, 0.9363], ["O", 0.0265, 0.8671, 0.7149], ["Tm", 0.1788, 0.0202, 0.6834], ["Tm", 0.6458, 0.7588, 0.8656], ["Tm", 0.8617, 0.4889, 0.9325], ["O", 0.3636, 0.6725, 0.754], ["O", 0.5103, 0.0109, 0.9592], ["O", 0.1474, 0.8219, 0.657], ["Tm", 0.5893, 0.3783, 0.869], ["O", 0.6123, 0.0041, 0.6957], ["Al", 0.5295, 0.8799, 0.6679], ["O", 0.7008, 0.8205, 0.7065], ["Al", 0.8247, 0.3397, 0.6667], ["O", 0.371, 0.6296, 0.8203], ["Al", 0.8222, 0.9912, 0.9482], ["N", 0.4008, 0.2337, 0.9021], ["O", 0.6693, 0.3164, 0.6493], ["Tm", 0.8302, 0.0212, 0.6858], ["N", 0.8569, 0.6643, 0.9569], ["Tm", 0.9459, 0.0194, 0.8843], ["O", 0.3877, 0.7403, 0.6839], ["O", 0.247, 0.8688, 0.7548], ["Al", 0.7459, 0.1383, 0.8919], ["Tm", 0.1908, 0.804, 0.8019], ["O", 0.4967, 0.5057, 0.9583], ["O", 0.4794, 0.1872, 0.7817], ["Tm", 0.6724, 0.6396, 0.9323], ["Tm", 0.1294, 0.5136, 0.7444], ["O", 0.3697, 0.0161, 0.7071], ["Tm", 0.1721, 0.4738, 0.8089], ["N", 0.0969, 0.2226, 0.9019], ["N", 0.9725, 0.5072, 0.6556], ["Tm", 0.5151, 0.8052, 0.793], ["O", 0.3594, 0.6899, 0.9578], ["N", 0.993, 0.9998, 0.9541], ["O", 0.1954, 0.3854, 0.7675], ["N", 0.0443, 0.6274, 0.7182], ["Tm", 0.987, 0.9478, 0.8104], ["Tm", 0.432, 0.8672, 0.7275], ["Tm", 0.213, 0.1643, 0.9341], ["O", 0.4441, 0.4947, 0.6524], ["O", 0.7617, 0.4924, 0.776], ["O", 0.3512, 0.8456, 0.8965], ["Tm", 0.4332, 0.5207, 0.7567], ["Al", 0.075, 0.7817, 0.7412], ["O", 0.0465, 0.4926, 0.8419], ["Tm", 0.2488, 0.2266, 0.8683], ["O", 0.9148, 0.357, 0.756]]}, "definitions": "The barrier for holes is the channel's valence edge less the insulator's, and that for electrons is the insulator's conduction edge less the channel's. By our own rule, the glass's valence edge passes over one filled level for every 20 anions, which in oxides usually puts it 0.2 to 0.7 eV under the highest, and with nitrogen can put it further. Its conduction edge passes over up to as many empty levels that are spread over fewer than ten atoms.", "run_times": ["r²SCAN and HSE06 on the channel's crystal in our DFT code (4 atoms): 11 s on 16 vCPUs (Intel Xeon).", "melt, quench and vibrations of the glass with PET-MAD, 6 runs (104 atoms): 1,090 to 2,278 s each on 4 vCPUs (AMD EPYC, Intel Xeon).", "r²SCAN relaxation of the glass in our DFT code, 6 runs (104 atoms): 208 to 635 s each on 16 vCPUs (Intel Xeon).", "levels of the glass in our DFT code, once with HSE06 and twice with dielectric-dependent PBE0, 6 runs (104 atoms): 321 to 782 s each on 16 vCPUs (Intel Xeon).", "melt and quench of the insulator on the channel with PET-MAD, 10 runs (285 atoms): 879 to 3,126 s each on 16 vCPUs (AMD EPYC, Intel Xeon).", "r²SCAN relaxation of the stack in our DFT code, 10 runs (375 atoms): 431 to 1,145 s each on 16 vCPUs (Intel Xeon)."]}